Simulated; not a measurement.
{"formula": "NaTcO4", "space_group": "I4_1/a", "property": "Seebeck coefficient against doping and temperature", "of": {"carriers": "holes"}, "method": {"name": "Boltzmann equation at a constant relaxation time, on r²SCAN's bands with spin–orbit coupling", "program": "The DFT code and BoltzTraP2 26.3.1", "known_error": "In our only tests with gaps over 1 eV in r²SCAN, on three oxides and TiCoSb, whose gaps reach 2.2 eV, it fell short of all 14 measured coefficients, typically by a third."}, "notes": ["BoltzTraP2 interpolated the bands from 70 k-points that symmetry leaves distinct, and misses further points near the edges by about 2 meV.", "Each mass is that of one parabolic band with as many holes and the same conductivity or Seebeck coefficient.", "The values without an axis are for grains of all orientations side by side.", "While one sign of carrier conducts, the coefficient depends on how the relaxation time changes with energy, and not on its length. The second set of values has scattering in proportion to the density of states, which in doped crystals missed measurements by more, nearly always falling short, and sometimes had the wrong sign.", "Doping only moves the Fermi level in the static crystal's bands, which is crude at 10²¹ per cm³. Phonon drag and polarons are left out, and whether the crystal can be so doped or so heated isn't calculated.", "The remaining notes are on the crystal's structure and ground state.", "The gap in r²SCAN is typically 20 to 30% too narrow, by our tests."], "caution": "Some of these results are doubtful; see the notes after them.", "values": {"net_doping_per_cm3": [1e+18, 1e+19, 1e+20, 1e+21], "seebeck_coefficient_microvolt_per_K": {"300 K": [750, 552, 356, 172], "600 K": [842, 644, 446, 252], "900 K": [888, 690, 492, 295]}, "seebeck_coefficient_with_scattering_by_density_of_states_microvolt_per_K": {"300 K": [673, 475, 280, 107], "600 K": [779, 581, 384, 194], "900 K": [841, 643, 445, 251]}, "seebeck_coefficient_by_axis_microvolt_per_K": {"a": {"300 K": [755, 557, 360, 177], "600 K": [845, 647, 449, 254], "900 K": [885, 687, 489, 291]}, "c": {"300 K": [734, 536, 339, 157], "600 K": [831, 633, 436, 244], "900 K": [899, 701, 503, 309]}}, "conductivity_over_relaxation_time_1e18_per_ohm_m_s": {"300 K": [0.0062, 0.062, 0.62, 5.7], "600 K": [0.0045, 0.045, 0.45, 4.3], "900 K": [0.0036, 0.036, 0.36, 3.5]}, "conductivity_over_relaxation_time_by_axis_1e18_per_ohm_m_s": {"a": {"300 K": [0.0071, 0.071, 0.71, 6.6], "600 K": [0.0054, 0.054, 0.53, 5.1], "900 K": [0.0043, 0.043, 0.43, 4.2]}, "c": {"300 K": [0.0045, 0.045, 0.44, 3.9], "600 K": [0.0029, 0.029, 0.29, 2.7], "900 K": [0.0023, 0.023, 0.23, 2.2]}}, "fermi_level_below_the_valence_band_top_eV": {"300 K": [-0.16, -0.1, -0.04, 0.04], "600 K": [-0.38, -0.26, -0.14, -0.02], "900 K": [-0.63, -0.45, -0.27, -0.09]}, "conductivity_mass_in_electron_masses": {"300 K": [4.5, 4.5, 4.6, 4.9], "600 K": [6.2, 6.2, 6.2, 6.5], "900 K": [7.8, 7.8, 7.8, 8.0]}, "seebeck_mass_in_electron_masses": {"300 K": [7.3, 7.3, 7.3, 7.5], "600 K": [7.4, 7.5, 7.5, 7.5], "900 K": [7.1, 7.1, 7.1, 7.0]}, "highest_power_factor_over_relaxation_time_1e10_W_per_m_K2_s": {"300 K": 17, "600 K": 27, "900 K": 30}, "doping_at_that_power_factor_per_cm3": {"300 K": 1e+21, "600 K": 1e+21, "900 K": 1e+21}, "seebeck_coefficient_at_that_power_factor_microvolt_per_K": {"300 K": 172, "600 K": 252, "900 K": 295}, "gap_of_these_bands_eV": 3.18}, "structure": {"origin_choice": 2, "cell": {"a": 5.305, "c": 11.659}, "sites": [["Na", "4a", 0, 0.25, 0.125], ["Tc", "4b", 0, 0.25, 0.625], ["O", "16f", 0.133, 0.0177, 0.7078]], "relaxed_in": "r²SCAN", "starting_structure": "a calculated one from the Open Quantum Materials Database"}, "ground_state": {"method": "r²SCAN", "program": "dft", "energy_above_hull_meV_per_atom": 0, "magnetic_order": "none"}, "notes_on_the_results": {"notes": ["The bands have a gap of 3.18 eV, against a gap of 3.18 eV without spin–orbit coupling.", "Within 0.3 eV of their top, the valence bands have maxima at Γ (one valley, shared by 2 bands), at a point near k = (0, 0, 0.48) (2 valleys, 0.13 eV lower), at the zone-boundary point k = (0, 0, 1) (one valley, 0.22 eV lower) and at a point near k = (0, 0, 0.83) (2 valleys, 0.28 eV lower). Here k is in the reciprocal axes of the conventional cell. Valleys with a barrier of under 15 meV between them count as one.", "The highest power factor is sought among the dopings of 10¹⁷ to 10²¹ per cm³ that give the coefficient the carriers' own sign, and leave the Fermi level within 0.5 eV of the gap. At 300, 600 and 900 K it is still rising at one of those limits.", "The remaining notes are on the crystal's structure and ground state.", "Learned potentials relaxed some other structures of this formula and put them higher, and DFT didn't calculate them, so one may still be lower."]}, "run_times": {"this_property": ["r²SCAN+SOC single point with band energies, 2 runs (12 atoms, 75 k-points): 9 s (bands at 39 k-points) and 10 s (bands at 55 k-points) on 16 vCPUs (AMD EPYC).", "BoltzTraP2, band interpolation and Boltzmann transport (12 atoms, 13 bands, 70 irreducible k-points): 7 s on 4 vCPUs (AMD EPYC).", "BoltzTraP2, band interpolation and search for valleys (12 atoms, 13 bands, 70 irreducible k-points): 3 s on 4 vCPUs (AMD EPYC).", "Together these used 5.7 vCPU-minutes."]}}